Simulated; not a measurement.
{"formula": "Zr2TiNbN", "space_group": "P4/mmm", "property": "optical response and colour of a metal", "method": {"name": "r²SCAN", "program": "dft", "known_error": "In our tests on 21 metals, its reflectance near 633 nm missed the measured one by 4 percentage points in the median, but by 19 to 28 in copper, TiN and AuAl₂, and in an earlier test by 38 in VN."}, "notes": ["The spectrum is that of independent particles, without local fields or spin–orbit coupling. The free electrons' damping isn't calculated, but taken as 0.1 eV. The transitions between bands are smeared by 0.1 eV, and their lifetimes, which would smooth peaks and dips, are left out.", "A reflectance is a flat surface's at normal incidence, and the colour is that of its mirror reflection in daylight. They and ε are means over polarisations. The film is free-standing and has that mean ε, and the sunlight is AM1.5G. The sphere is far smaller than the wavelength, and a value for a range is a mean over photon energy. The dip is the lowest clear local minimum from 390 to 750 nm, and its place is only rough.", "The lowest plasmon is taken as the first energy at which ε₁ rises through zero with an ε₂ under 2, or under 5 if that zero is sharp. The strongest peak of energy loss can lie far higher. Over 8 eV ε₁ often grazes zero, so the plasmon can be many eV wide, and another zero could have counted. Its energy hasn't been tested against measurement."], "values": {"unscreened_plasma_energy_of_free_electrons_eV": 4.38, "least_unscreened_plasma_energy_over_polarisations_eV": 4.25, "polarisation_of_plasmon_and_onset": "none, as they are those of the mean ε", "lowest_plasmon_eV": 17.92, "interband_onset_eV": null, "reflectance_percent": {"450 nm": 49, "550 nm": 55, "633 nm": 56, "650 nm": 57}, "permittivity_at_633_nm": {"ε1": -0.9, "ε2": 21}, "dip_in_reflectance": {"wavelength_nm": 440, "reflectance_percent": 48}, "interband_ε2": {"0.5 eV": 86, "0.75 eV": 51, "1 eV": 34, "1.25 eV": 28, "1.5 eV": 27, "2 eV": 21, "3 eV": 16, "5 eV": 8.9}, "plasmonic_quality_−ε1/ε2_at_633_nm": 0.04, "colour_CIELAB": {"L*": 79, "a*": -1, "b*": 5, "C*": 5}, "sunlight_absorbed_by_an_opaque_piece_percent": 40, "daylight_through_a_10_nm_film_percent": 23, "width_of_hyperbolic_range_eV": 0.0, "absorption_of_a_small_sphere_in_water_um2_per_um3": {"400 to 700 nm": 15, "700 to 1350 nm": 5.0}, "mean_interband_ε2_from_800_to_2500_nm": 41}, "structure": {"cell": {"a": 4.58, "c": 4.029}, "sites": [["Zr", "2e", 0, 0.5, 0.5], ["Ti", "1a", 0, 0, 0], ["Nb", "1c", 0.5, 0.5, 0], ["N", "1b", 0, 0, 0.5]], "relaxed_in": "r²SCAN", "starting_structure": "a calculated one from the Alexandria database"}, "ground_state": {"method": "r²SCAN", "program": "dft", "energy_above_hull_meV_per_atom": 77, "magnetic_order": "none"}, "notes_on_the_results": {"notes": ["The free electrons' plasma energy is 4.38 eV (4.4 across c and 4.3 along c). The mean ε₁ first rises through zero at 2.75 eV, but with an ε₂ of 15 that is too damped to count as a plasmon. The lowest zero that is sharp, or has little loss, is the plasmon at 17.92 eV.", "Up to 8 eV, the mean ε₂ of the transitions between bands has a local peak of 87 at 0.5 eV. It is already over 1 at 0.3 eV, the lowest energy that is looked at, so no onset is given. A clear window, in which it stays under 1 just above the plasmon, is looked for only where the plasmon lies under 5 eV.", "At 633 nm, by axis, ε is −3.7 + 19i across c and 4.7 + 25i along c. Depending on the polarisation, it reflects 57% across c and 54% along c, a contrast of 3 points.", "The absorption of a small sphere of it in water has no strong, clear peak between 0.5 and 5 eV, but rises to 58 μm² per μm³ by 5 eV. The sphere's plasmon needs ε₁ near −3.5 and a small ε₂.", "From 1.20 eV to 2.17 eV, ε₁ is negative for one polarisation and positive for another, and that is the widest of several such stretches. But to count as hyperbolic it has to be larger in size than ε₂ in both, and no such range is 0.05 eV wide. Within that stretch it comes nearest at 1.56 eV, where ε is −7.4 + 26i across c and 5.3 + 26i along c."]}, "run_times": {"this_property": ["r²SCAN single point with independent-particle optics (5 atoms, 686 k-points, 74 bands, k·p interpolation between the k-points): 36 s on 4 vCPUs (AMD EPYC)."]}}